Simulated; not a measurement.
{"property": "migration barrier of a dopant or an impurity", "host": "WS2", "host_structure": "bulk 2H", "guest": "Al", "defect": "interstitial Al", "charge": 1, "unpaired_electrons": 0, "choice_of_charge": "A rough first look in r²SCAN tried the charges +3 and +1. This one was taken as the lowest of those over part of the gap. It needn't be the stable one at a given Fermi level.", "definition": "The highest point of the lowest path that was found on which the guest can travel without end in at least one direction, counted from the defect's lowest form (a form is a relaxed local minimum), at a fixed charge and spin. As for diffusion in equilibrium, the path needn't pass through that form, though a guest that starts there has to get out of it first. The guest may take a host atom's site while that atom stays beside it (within 3.3 Å for the lowest form, unless the path has a lower one, and about 4.7 Å on the way, or 0.3 Å more in the larger cell). It leaves out the energy to form the defect, and any trapping at others.", "method": "Plane-wave PAW DFT in our DFT code, on the host's measured lattice (Schutte et al., 1987, doi:10.1016/0022-4596(87)90057-0), with the supercell fixed and all atoms free, but for one far atom in each layer, whose two coordinates along the layer were fixed to keep the layers in register. Forms were relaxed from many starts and joined by climbing-image elastic bands, in r²SCAN at 420 eV, in 72 sites with one mean-value k-point. The search then went on from its low forms and hops in 192 sites with one mean-value k-point. In all it took 124 relaxations and 80 bands in r²SCAN. r²SCAN's barrier is from single points on the deciding structures, at 520 eV with 2×2×2 k-points. HSE06's adds to each of those the change from r²SCAN to HSE06 in the 72-site cell, where both relaxed the forms and the bands. HSE06 had no search of its own. The barrier has no spin polarisation. Single points at 420 eV, with the searches' k-points, then tested the lowest form and the highest saddle against r²SCAN's triplet and, if that lay under 2.5 eV above, against a start with opposite spins. Warnings about magnetism can come from those. A charged cell has a uniform background, and no correction, which would nearly cancel in a barrier. There is no zero-point, thermal, spin–orbit or added dispersion term.", "known_errors": "Against measured barriers of interstitials, r²SCAN missed 13 in covalent semiconductors, mostly silicon, by 0.11 eV on average (at worst 0.75 too low); 5 of H, Li and He in TiO₂, SnO₂ and In₂O₃ by 0.42 eV on average (at worst 1.15 too low); and 10 loosely measured ones, most in nitrides, by 0.43 eV on average (at worst 1.15 too low). HSE06 did about as well. None was of a halogen or in HfO₂, ZrO₂ or Al₂O₃, and a measured barrier can include trapping or be along a harder direction. The search can miss a lower form or path. A second one, with other random starts and twice the effort, moved 3 of 97 barriers by over 0.1 eV. VASP, on the same structures, came within 0.02 eV of 18 r²SCAN barriers of closed-shell defects in hosts with a gap, on average, and 0.11 at worst.", "doubts": ["Some of these results are doubtful; see the notes after them."], "migration_barrier_eV": {"r2SCAN": 1.41, "HSE06": 1.39}, "r2SCAN_barrier_is_for_travel": "within the (0 0 1) plane", "directions": {"about": "These are r²SCAN's as relaxed, and those by extent count from form A. Directions and planes are in the conventional cell, and stand for their equivalents, which together may span more dimensions than one path does. All but the lowest had a lighter search, and so are upper bounds.", "r2SCAN_barriers_by_extent_of_travel_eV": {"within the (0 0 1) plane": 1.4}}, "path": {"about": "Structures and energies here are r²SCAN's as relaxed, before the final single points, and energies count from form A. A letter stands for all of a form's copies by symmetry, and a hop may be taken either way. Up to five of the lowest forms are listed, with those on the path. Other atoms than those named may lie well off their sites.", "forms": {"A": {"r2SCAN_energy_eV": 0.0, "is": "Al between the sites. Nearest to the guest are 6 S at 2.40 to 2.41 Å."}, "B": {"r2SCAN_energy_eV": 1.38, "is": "Al between the sites. Nearest to the guest are 4 S at 2.23 to 2.26 Å."}, "C": {"r2SCAN_energy_eV": 1.38, "is": "Al between the sites. Nearest to the guest are 4 S at 2.14 to 2.31 Å and 1 W at 2.59 Å."}}, "hops": [{"hop": 1, "between": ["A", "B"], "largest_moves": "Al by 1.9 Å", "r2SCAN_energies_along_it_eV": [0.0, 0.19, 0.98, 1.4, 1.39], "is_the_highest": true}], "a_sequence_of_hops_that_repeats": [1, 1], "at_the_highest_saddle": "Nearest to the guest are 3 S at 2.22 to 2.24 Å and 1 S at 2.49 Å."}, "other_spins_with_energies_over_this_lowest_form": [{"unpaired_electrons": 2, "lowest_form_eV": {"r2SCAN_in_the_smaller_cell": 0.76}, "top_of_its_path_eV": {"r2SCAN_in_the_smaller_cell": 1.8}}], "r2SCAN_as_relaxed_by_sites_in_the_supercell_eV": {"72": 1.52, "192": 1.41, "72, for the larger cell's form and saddle": 1.52}, "structures": {"about": "The cells are the host's measured ones. The atoms are those within 4.5 Å of the guest, in Å from it, as r²SCAN relaxed them. The saddle needn't lie beside the lowest form.", "space_group": "P6_3/mmc (194)", "conventional_cell_ang": [[3.153, 0.0, 0.0], [-1.577, 2.731, 0.0], [0.0, 0.0, 12.323]], "supercell_ang": [[12.612, 0.0, 0.0], [-6.306, 10.922, 0.0], [0.0, 0.0, 24.646]], "lowest_form": ["Al 0.00 0.00 0.00", "S -1.58 -0.91 1.56", "S 1.58 0.91 -1.56", "S 0.00 1.83 1.56", "S -1.58 0.91 -1.57", "S 1.58 -0.91 1.56", "S 0.00 -1.83 -1.57", "W -1.58 0.91 3.13", "W 0.00 -1.83 3.13", "W 1.58 0.91 3.13", "W 0.00 1.83 -3.14", "W 1.58 -0.91 -3.14", "W -1.58 -0.91 -3.14", "S -3.16 1.82 1.56", "S -3.16 -1.82 -1.56", "S 3.16 -1.82 -1.56", "S 0.00 3.65 -1.56", "S 3.16 1.82 1.56", "S 0.00 -3.65 1.56"], "highest_saddle": ["Al 0.00 0.00 0.00", "S -0.50 -0.29 2.14", "S 1.31 -1.16 -1.39", "S -0.35 1.72 -1.39", "S -1.86 -1.07 -1.25", "W -0.32 -0.18 -2.95", "S 1.12 2.45 1.89", "S 2.68 -0.25 1.89", "S 2.79 1.61 -1.32", "S -1.99 2.47 1.90", "S 1.14 -2.96 1.90", "W -0.43 1.60 3.53", "W 1.17 -1.18 3.53", "S -3.57 -0.25 1.92", "S -2.01 -2.97 1.92", "W 1.25 2.54 -2.92", "W 2.83 -0.19 -2.92", "S -0.33 -3.86 -1.30", "S -3.51 1.64 -1.30", "W -2.07 -1.19 3.58", "W -1.97 2.53 -2.94", "W 1.21 -2.97 -2.94"]}, "notes_on_the_results": {"doubts": ["r²SCAN's barrier changed by -0.12 eV from the smaller supercell to the larger, so it may not be converged in the cell's size. The larger has twice as many layers but is only 15% wider, so the guest is hardly more dilute along them."]}, "warnings_in_any_run_including_those_set_aside": {"cutoff_below_recommended": "The cutoff of 420 eV is below the recommended 500 eV.", "neb_end_point": "The first end point has a residual force of 0.0687 eV/Å, so the barrier from this end point is underestimated.", "neb_electronic_states": "The barrier may be based on energies from two different electronic states.", "lost_moment": "An atom or the cell lost its initial magnetic moment.", "changed_spin": "The magnetic moment of an atom or the cell changed by 0.0 Bohr magnetons between two SCF runs.", "changed_orbitals": "An atom's p, d or f electrons moved to other orbitals or atoms between two SCF runs.", "gap_may_close": "The band gap may be spurious or overestimated because this calculation uses exact exchange with too few k-points."}, "run_times": ["a first look at one charge, with several r²SCAN relaxations side by side, in our DFT code (73 atoms): 177 s on 16 vCPUs (AMD EPYC).", "a stretch of the search, which is many r²SCAN relaxations and elastic bands, in our DFT code, 3 runs (73 to 193 atoms): 4,358 to 6,247 s each on 16 vCPUs (AMD EPYC).", "r²SCAN single point, in our DFT code, 6 runs (73 atoms): 9 to 28 s each on 16 vCPUs (AMD EPYC, Intel Xeon).", "r²SCAN single point, at the higher cutoff and on the finer mesh, in our DFT code, 2 runs (193 atoms): 265 to 271 s each on 16 vCPUs (AMD EPYC).", "relaxations in r²SCAN and then in HSE06, in our DFT code (73 atoms): 81 s on 16 vCPUs (AMD EPYC).", "elastic bands in r²SCAN and then in HSE06, with their ends' relaxations, in our DFT code (73 atoms): 349 s on 16 vCPUs (AMD EPYC).", "HSE06 single point, in our DFT code (73 atoms): 70 s on 16 vCPUs (AMD EPYC).", "r²SCAN single points that test a closed shell against spin-polarised states, in our DFT code (193 atoms): 664 s on 16 vCPUs (AMD EPYC).", "r²SCAN and HSE06 single points that test a closed shell against spin-polarised states, in our DFT code, 2 runs (73 atoms): 425 to 451 s each on 16 vCPUs (AMD EPYC)."]}